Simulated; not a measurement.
{"formula": "CuMnCrS4", "space_group": "Imma", "property": "plasma frequency and Fermi velocity", "method": {"name": "r²SCAN", "program": "The DFT code and BoltzTraP2 26.3.1", "known_error": "In our tests on 28 metals, its plasma frequencies missed the measured ones by 13% in the median and were mostly too high, most of all in the magnets Fe and FeSn, at 1.7 and 2.6 times the measured."}, "notes": ["BoltzTraP2 interpolated the bands from 1000 irreducible k-points. The sums over the Fermi surface are at 300 K, without spin–orbit coupling. The plasma frequency is Drude's, unscreened. All electrons are taken to have one mean free path λ, which isn't calculated. Correlations that make electrons heavier are left out.", "These are the figures of the magnetic order that is given, and can change much with that order.", "The remaining notes are on the crystal's structure and ground state.", "Without a U, r²SCAN can turn an insulating sulfide or selenide with moments into a metal, as r²SCAN did GaV₄S₈ in our tests, though most such metals had no gap in HSE06 either.", "r²SCAN can give a metal moments that are too large, or that the real one lacks, and can choose the wrong order."], "caution": "Some of these results are doubtful; see the notes after them.", "values": {"plasma_frequency_eV": 1.15, "rms_fermi_velocity_1e5_m_per_s": 2.11, "resistivity_times_mean_free_path_1e-16_ohm_m2": 86.1, "lowest_plasma_frequency_eV": 0.98, "highest_plasma_frequency_eV": 1.34, "resistivity_times_mean_free_path_along_best_axis_1e-16_ohm_m2": 71.2, "resistivity_times_mean_free_path_along_worst_axis_1e-16_ohm_m2": 103, "spin_polarisation_of_current_percent": 99}, "structure": {"cell": {"a": 6.982, "b": 6.958, "c": 9.808}, "sites": [["Cu", "4e", 0, 0.25, 0.6218], ["Mn", "4c", 0.25, 0.25, 0.25], ["Cr", "4a", 0, 0, 0], ["S", "8h", 0, 0.0161, 0.2442], ["S", "8i", 0.2339, 0.25, 0.0091]], "relaxed_in": "r²SCAN", "starting_structure": "a calculated one from the Alexandria database"}, "ground_state": {"method": "r²SCAN", "program": "dft", "energy_above_hull_meV_per_atom": 0, "magnetic_order": "ferromagnetic"}, "notes_on_the_results": {"notes": ["The plasma frequency is 1.34 eV along b, 1.09 along a and 0.98 along c, with a root mean square of 1.15.", "The resistivity times λ is 71.2 × 10⁻¹⁶ Ω m² along b, 90.0 along a and 103 along c, with a harmonic mean of 86.1.", "The mean plasma frequency is 1.14 eV for the majority spin and 0.06 eV for the minority spin, which add in squares. In these sums the two spins have 0.19 and 0.00 states per eV and atom. With one relaxation time, the current's spin polarisation is 99%, in favour of the majority spin.", "In this method it has few carriers, whose number rests on a slight overlap of the bands, so these figures are only rough."]}, "run_times": {"this_property": ["r²SCAN single point with band energies, 9 runs (14 atoms, 384 k-points, spin-polarised): from 34 s (bands at 58 k-points) to 77 s (bands at 343 k-points) on 16 vCPUs (AMD EPYC), summing to 8.1 min.", "BoltzTraP2, band interpolation and Boltzmann transport, 4 runs (14 atoms): from 3 s (11 bands, 58 irreducible k-points) to 7 s (12 bands, 1,000 irreducible k-points) on 4 vCPUs (Intel Xeon), summing to 17 s.", "Together these used 2.2 vCPU-hours."]}}